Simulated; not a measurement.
{"formula": "NaTl2SbO6", "space_group": "R3", "property": "band gap", "method": {"name": "HSE06, without phonons or spin–orbit coupling, but for the values that name the coupling", "program": "dft", "known_error": "In our tests on 31 oxides and halides of Zn, Cd, Ga, In, Ge, Sn or Sb, HSE06's gap was nearly always narrower than the measured one, by 0.55 eV on average."}, "notes": ["HSE06's band edges were sought on its k-mesh, at points where the ground state's bands lie at or near their edges, and where its own levels pointed to a narrower gap. So a place that symmetry doesn't fix is usually taken from those bands, and is only rough.", "The change that spin–orbit coupling makes to the gap is from HSE06 made self-consistent with it.", "Coordinates of k are in the reciprocal axes of the conventional cell."], "values": {"band_gap_eV": 1.73, "gap_type": "indirect, but nearly direct", "valence_top_at": "near k = (0, 0, 0.3)", "conduction_bottom_at": "Γ", "least_direct_gap_eV": 1.75, "least_direct_gap_at": "Γ", "band_gap_with_spin_orbit_eV": 1.71, "least_direct_gap_with_spin_orbit_eV": 1.72}, "structure": {"cell": {"a": 5.602, "c": 14.745}, "sites": [["Na", "3a", 0, 0, 0], ["Tl", "3a", 0, 0, 0.2197], ["Tl", "3a", 0, 0, 0.7241], ["Sb", "3a", 0, 0, 0.5106], ["O", "9b", 0.0041, 0.7265, 0.5979], ["O", "9b", 0.0451, 0.346, 0.1084]], "relaxed_in": "r²SCAN", "starting_structure": "a calculated one from the Alexandria database"}, "ground_state": {"method": "r²SCAN", "program": "dft", "energy_above_hull_meV_per_atom": 27, "band_gap_eV": 0.92, "band_gap_with_spin_orbit_eV": 0.89, "magnetic_order": "none"}, "notes_on_the_results": {"notes": ["At their nearest, the two edges' k-points lie 0.13 Å⁻¹ apart."]}, "run_times": {"this_property": ["HSE06 single point with band energies, 2 runs (10 atoms): 10 s (3×3×3 k-mesh, bands at 1 k-point) and 30 s (5×5×5 k-mesh, bands at 5 k-points) on 16 vCPUs.", "HSE06+SOC single point with band energies (10 atoms, 3×3×3 k-mesh, bands at 1 k-point): 45 s on 16 vCPUs (Intel Xeon).", "Together these used 23 vCPU-minutes."]}}